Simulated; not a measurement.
{"formula": "Ba2Ag15Sn2", "space_group": "R-3m", "property": "Mössbauer parameters", "of": {"nucleus": "119Sn"}, "method": {"name": "r²SCAN", "program": "dft", "known_error": "In our tests its isomer shifts missed 27 measured ones by 0.12 mm/s on average, and its splittings were typically a quarter off, and too large for tin(II)."}, "notes": ["The parameters are for atoms at rest. Velocities are for the γ ray of 23.87 keV. The splitting has the sign of eQVzz, for the excited level's tabulated quadrupole moment Q of −132 mb (Stone, IAEA, INDC(NDS)-0833, 2021).", "The isomer shift is against CaSnO₃ or SnO₂, from the density at the nucleus by a straight line that is fitted to the measured shifts of 27 sites. How well it ranks similar crystals hasn't been tested.", "Spin–orbit coupling is left out, which can move the gradients at and beside Sn. In our tests it moved some heavy elements' by next to nothing, and Bi's in Bi₂Se₃ by over half."], "values": {"sites": {"Sn": {"isomer_shift_mm_per_s": 2.27, "quadrupole_splitting_mm_per_s": 1.12, "Vzz_1e21_V_per_m2": -13.5, "asymmetry": 0, "Vzz_axis": "along c (towards a neighbouring Sn)"}}}, "structure": {"cell": {"a": 9.96, "c": 14.132}, "sites": [["Ba", "6c", 0, 0, 0.3468], ["Ag", "9d", 0.5, 0, 0.5], ["Ag", "18f", 0.3062, 0, 0], ["Ag", "18h", 0.1659, 0.8341, 0.1773], ["Sn", "6c", 0, 0, 0.1001]], "relaxed_in": "r²SCAN", "starting_structure": "a calculated one from the Alexandria database"}, "ground_state": {"method": "r²SCAN", "program": "dft", "energy_above_hull_meV_per_atom": 79, "magnetic_order": "none"}, "notes_on_the_results": {"notes": ["By Löwdin's projections, Sn's valence shell holds 1.61 s and 3.05 p electrons, of which the p orbital along the axis of Vzz holds 0.98 electrons, and the two across it 1.03 each on average. These counts move charge from anions to cations, so they compare only between sites with like neighbours, and to about 0.03 electron. In our tests an imbalance of under 0.2 electron followed the gradient poorly. In a few test crystals an s electron was worth about +3.6 mm/s of shift, and a p electron −0.4."]}, "run_times": {"this_property": ["r²SCAN single point with electric field gradients, 2 runs (19 atoms): 19 s (256 k-points) and 40 s (500 k-points) on 16 vCPUs.", "r²SCAN single point (19 atoms, 256 k-points): 37 s on 16 vCPUs (Intel Xeon).", "Together these used 26 vCPU-minutes."]}}